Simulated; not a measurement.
{"formula": "CuMgMn3O8", "space_group": "C2/m", "property": "electric field gradients and quadrupole couplings", "method": {"name": "r²SCAN+U (U = 3 eV on Cu and 1.7 eV on Mn)", "program": "dft", "known_error": "In our tests on 74 crystals, none a known magnet or with a U, 83 quadrupole couplings lay typically 10% from the measured ones, but small ones can be far off, and in four salts with nearly degenerate d orbitals Fe's Mössbauer splittings were mostly 1.6 to 3 times too large."}, "notes": ["The gradients are for atoms at rest. Vzz is the tensor's principal value of largest size. A coupling is the size of eQVzz/h, for the isotope's tabulated quadrupole moment Q (Stone, IAEA, INDC(NDS)-0833, 2021). A site's number counts its element's sites in the structure's order.", "The gradients are those of the magnetic state, whose order, uneven filling of the orbitals or slight distortion can give a site a gradient or an asymmetry that the structure's symmetry forbids. Where it makes a site's atoms differ, the largest is given. An NQR line leaves out the hyperfine field of that order, which would split it.", "The remaining notes are on the crystal's structure and ground state.", "In our tests on ten oxides and oxychlorides of divalent Cu, the gap in r²SCAN with a U missed measured ones by 0.4 eV on average, and was from 1.0 too narrow to 0.4 too wide.", "r²SCAN+U can choose the wrong magnetic order, or give one to a crystal that really has none.", "Where Cu is beyond divalent, the gap and the moments can be false: r²SCAN with a U gave both to LaCuO₃, whose films are paramagnetic metals (Wang et al., arXiv:2504.07369, 2025).", "With a U, an order of the d orbitals can distort a crystal far more than it really does."], "caution": "Some of these results are doubtful; see the notes after them.", "structure": {"cell": {"a": 9.867, "b": 5.857, "c": 5.975, "beta": 124.32}, "sites": [["Cu", "2a", 0, 0, 0], ["Mg", "2d", 0, 0.5, 0.5], ["Mn", "2b", 0, 0.5, 0], ["Mn", "4e", 0.25, 0.25, 0], ["O", "4i", 0.2397, 0, 0.1974], ["O", "4i", 0.2649, 0, 0.8032], ["O", "8j", 0.0189, 0.2773, 0.7874]], "relaxed_in": "r²SCAN+U (U = 3 eV on Cu and 1.7 eV on Mn)", "starting_structure": "a calculated one from the Materials Project"}, "values": {"sites": {"Cu": {"Vzz_1e21_V_per_m2": 25.7, "asymmetry": 0.06, "Vzz_axis": "towards a neighbouring O", "isotope": "63Cu", "quadrupole_coupling_size_MHz": 137, "highest_NQR_line_MHz": 68.4}, "Mg": {"Vzz_1e21_V_per_m2": -1.46, "asymmetry": 0.83, "isotope": "25Mg", "quadrupole_coupling_size_MHz": 7.01, "highest_NQR_line_MHz": 1.91}, "Mn1": {"Vzz_1e21_V_per_m2": 2.76, "asymmetry": 0.78, "isotope": "55Mn", "quadrupole_coupling_size_MHz": 22.0, "highest_NQR_line_MHz": 6.03}, "Mn2": {"Vzz_1e21_V_per_m2": -3.42, "asymmetry": 0.97, "isotope": "55Mn", "quadrupole_coupling_size_MHz": 27.3, "highest_NQR_line_MHz": 7.25}, "O1": {"Vzz_1e21_V_per_m2": 2.98, "asymmetry": 0.51, "isotope": "17O", "quadrupole_coupling_size_MHz": 1.85, "highest_NQR_line_MHz": 0.529}, "O2": {"Vzz_1e21_V_per_m2": -3.98, "asymmetry": 0.26, "isotope": "17O", "quadrupole_coupling_size_MHz": 2.46, "highest_NQR_line_MHz": 0.73}, "O3": {"Vzz_1e21_V_per_m2": -4.18, "asymmetry": 0.84, "isotope": "17O", "quadrupole_coupling_size_MHz": 2.59, "highest_NQR_line_MHz": 0.703}}}, "ground_state": {"method": "r²SCAN+U", "program": "dft", "energy_above_hull_meV_per_atom": 57, "magnetic_order": "ferrimagnetic", "kind_of_order_is_decided_in_this_method": false}, "notes_on_the_results": {"notes": ["By Löwdin's projections, Cu's d orbitals hold 9.24 electrons, and dxy + dx²−y² − (dxz + dyz)/2 − dz² is +0.71, with z along the axis of Vzz. These counts move charge from anions to cations, so they compare only between sites with like neighbours, and to about 0.03 electron. A positive imbalance makes Vzz more positive, but uneven p orbitals, which aren't counted, often outweigh it.", "Where the asymmetry is near 1, Vzz's sign and axis say little.", "The remaining notes are on the crystal's structure and ground state.", "The crystal's relaxation began in space group R-3m with 13 atoms in the primitive cell, and didn't keep that symmetry.", "The magnetic order is undecided, since the lowest states are too close to rank with confidence.", "The gap depends on the order: in r²SCAN+U and on the same k-points, another state, with opposed spins and no net moment, has a gap that is 0.17 eV wider.", "The electrons with a U may settle in several states, and this is the lowest that a search found in this cell."]}, "run_times": {"this_property": ["r²SCAN+U single point with electric field gradients (13 atoms, 294 k-points, spin-polarised): 40 s on 16 vCPUs (Intel Xeon).", "r²SCAN+U single point (13 atoms, 294 k-points, spin-polarised): 43 s on 16 vCPUs (Intel Xeon).", "Together these used 22 vCPU-minutes."]}}